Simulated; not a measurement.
{"formula": "NbCoNiZn", "space_group": "F-43m", "property": "optical response and colour of a metal", "method": {"name": "r²SCAN", "program": "dft", "known_error": "In our tests on 21 metals, its reflectance near 633 nm missed the measured one by 4 percentage points in the median, but by 19 to 28 in copper, TiN and AuAl₂, and in an earlier test by 38 in VN."}, "notes": ["The spectrum is that of independent particles, without local fields or spin–orbit coupling. The free electrons' damping isn't calculated, but taken as 0.1 eV. The transitions between bands are smeared by 0.1 eV, and their lifetimes, which would smooth peaks and dips, are left out.", "A reflectance is a flat surface's at normal incidence, and the colour is that of its mirror reflection in daylight. They and ε are means over polarisations. The film is free-standing and has that mean ε, and the sunlight is AM1.5G. The sphere is far smaller than the wavelength, and a value for a range is a mean over photon energy. The dip is the lowest clear local minimum from 390 to 750 nm, and its place is only rough.", "These are the figures of the magnetic order that is given, and can change much with that order. The plasma energy and colour can be far off if the moments are false.", "The lowest plasmon is taken as the first energy at which ε₁ rises through zero with an ε₂ under 2, or under 5 if that zero is sharp. The strongest peak of energy loss can lie far higher. Over 8 eV ε₁ often grazes zero, so the plasmon can be many eV wide, and another zero could have counted. Its energy hasn't been tested against measurement.", "The remaining notes are on the crystal's structure and ground state.", "r²SCAN puts the magnetic metals Cr, Fe and Co too low in energy beside many of their compounds, so one that has been made can seem unstable, most of all where that element is among its competing phases.", "r²SCAN can give a metal moments that are too large, or that the real one lacks, and can choose the wrong order."], "caution": "The crystal's structure or ground state is in some doubt; see the notes after the results.", "structure": {"cell": {"a": 5.93}, "sites": [["Nb", "4a", 0, 0, 0], ["Co", "4c", 0.25, 0.25, 0.25], ["Ni", "4d", 0.75, 0.75, 0.75], ["Zn", "4b", 0.5, 0.5, 0.5]], "relaxed_in": "r²SCAN", "starting_structure": "a calculated one from the Alexandria database"}, "values": {"unscreened_plasma_energy_of_free_electrons_eV": 2.89, "lowest_plasmon_eV": 15.84, "interband_onset_eV": null, "reflectance_percent": {"450 nm": 52, "550 nm": 49, "633 nm": 61, "650 nm": 61}, "permittivity_at_633_nm": {"ε1": 2.5, "ε2": 35}, "dip_in_reflectance": {"wavelength_nm": 520, "reflectance_percent": 46}, "interband_ε2": {"0.5 eV": 16, "0.75 eV": 21, "1 eV": 20, "1.25 eV": 22, "1.5 eV": 29, "2 eV": 33, "3 eV": 27, "5 eV": 7.7}, "colour_CIELAB": {"L*": 78, "a*": 10, "b*": 1, "C*": 10}, "sunlight_absorbed_by_an_opaque_piece_percent": 45, "daylight_through_a_10_nm_film_percent": 21, "absorption_of_a_small_sphere_in_water_um2_per_um3": {"400 to 700 nm": 9.1, "700 to 1350 nm": 2.5}, "mean_interband_ε2_from_800_to_2500_nm": 22}, "ground_state": {"method": "r²SCAN", "program": "dft", "energy_above_hull_meV_per_atom": 5, "magnetic_order": "ferromagnetic"}, "notes_on_the_results": {"notes": ["The mean ε₁ first rises through zero at 0.43 eV, but with an ε₂ of 24 that is too damped to count as a plasmon. The lowest zero that is sharp, or has little loss, is the plasmon at 15.84 eV.", "Up to 8 eV, the mean ε₂ of the transitions between bands has local peaks of 39 at 1.8 eV and 27 at 3.0 eV. It is already over 1 at 0.3 eV, the lowest energy that is looked at, so no onset is given. A clear window, in which it stays under 1 just above the plasmon, is looked for only where the plasmon lies under 5 eV.", "Between 0.5 and 5 eV, a small sphere of it in water absorbs with its most prominent peak at 2.25 eV, where its cross-section for each volume is 12 μm² per μm³ and ε is 2.3 + 18i. By 5 eV that cross-section has risen further, to 70. The sphere's plasmon needs ε₁ near −3.5 and a small ε₂.", "The remaining notes are on the crystal's structure and ground state.", "The crystal's relaxation moved far from the starting structure.", "The crystal's relaxation began in space group I-4m2 with 4 atoms in the primitive cell, and ended within 0.03 Å of the higher symmetry of space group F-43m."]}, "run_times": {"this_property": ["r²SCAN single point with independent-particle optics (4 atoms, 16×16×16 k-mesh, 65 bands, k·p interpolation between the k-points, spin-polarised): 90 s on 4 vCPUs (AMD EPYC)."]}}